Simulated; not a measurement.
{"formula": "RaGd2PdO5", "space_group": "P4/mbm", "property": "electric field gradients and quadrupole couplings", "method": {"name": "r²SCAN", "program": "dft", "known_error": "In our tests on 74 crystals, none a known magnet or with a U, 83 quadrupole couplings lay typically 10% from the measured ones, but small ones can be far off, and in four salts with nearly degenerate d orbitals Fe's Mössbauer splittings were mostly 1.6 to 3 times too large."}, "notes": ["The gradients are for atoms at rest. Vzz is the tensor's principal value of largest size. A coupling is the size of eQVzz/h, for the isotope's tabulated quadrupole moment Q (Stone, IAEA, INDC(NDS)-0833, 2021). A site's number counts its element's sites in the structure's order.", "Spin–orbit coupling is left out, which can move the gradients at and beside Gd. In our tests it moved some heavy elements' by next to nothing, and Bi's in Bi₂Se₃ by over half.", "The gradient at Gd is less sure than the known error says: in our tests on three metals, Gd's was 0.4 to 1.6 times the measured one.", "We haven't compared a gradient at Ra with measurement, so the known error doesn't cover it.", "The gradients are those of the magnetic state, whose order, uneven filling of the orbitals or slight distortion can give a site a gradient or an asymmetry that the structure's symmetry forbids. Where it makes a site's atoms differ, the largest is given. An NQR line leaves out the hyperfine field of that order, which would split it.", "The remaining notes are on the crystal's structure and ground state.", "Nearly all the compounds of Ra from which the hull is built are copies of like elements' compounds, so a missing competing phase is likelier than usual.", "The gap in r²SCAN is typically 20 to 30% too narrow, by our tests.", "r²SCAN can choose the wrong magnetic order, or give one to a crystal that really has none."], "structure": {"cell": {"a": 6.651, "c": 5.924}, "sites": [["Ra", "2a", 0, 0, 0], ["Gd", "4h", 0.1739, 0.6739, 0.5], ["Pd", "2d", 0, 0.5, 0], ["O", "2b", 0, 0, 0.5], ["O", "8k", 0.3608, 0.8608, 0.2575]], "relaxed_in": "r²SCAN", "starting_structure": "a guess, made by putting other elements into another crystal's structure, with its cell estimated from like compounds, by learned potentials and a fit to DFT's volumes"}, "values": {"sites": {"Ra": {"Vzz_1e21_V_per_m2": -20.6, "asymmetry": 0.0}, "Gd": {"Vzz_1e21_V_per_m2": 11.2, "asymmetry": 0.07, "isotope": "155Gd", "quadrupole_coupling_size_MHz": 344, "highest_NQR_line_MHz": 172}, "Pd": {"Vzz_1e21_V_per_m2": null}, "O1": {"Vzz_1e21_V_per_m2": -1.52, "asymmetry": 0.0, "Vzz_axis": "along c", "isotope": "17O", "quadrupole_coupling_size_MHz": 0.94, "highest_NQR_line_MHz": 0.282}, "O2": {"Vzz_1e21_V_per_m2": 7.69, "asymmetry": 0.06, "Vzz_axis": "towards a neighbouring Pd", "isotope": "17O", "quadrupole_coupling_size_MHz": 4.76, "highest_NQR_line_MHz": 1.43}}}, "ground_state": {"method": "r²SCAN", "program": "dft", "energy_above_hull_meV_per_atom": 0, "magnetic_order": "antiferromagnetic"}, "notes_on_the_results": {"notes": ["In 10²¹ V/m², Vzz comes out as +5.28 (asymmetry 0.34) at Pd. That isn't given as a value, since it's what is left of large parts that cancel, on which our codes have disagreed.", "By Löwdin's projections, O1's p orbital along the axis of Vzz holds 1.70 electrons, and the two across it 1.65 each on average; O2's p orbital along the axis of Vzz holds 1.53 electrons, and the two across it 1.72 each on average. These counts move charge from anions to cations, so they compare only between sites with like neighbours, and to about 0.03 electron. In our tests an imbalance of under 0.2 electron followed the gradient poorly."]}, "run_times": {"this_property": ["r²SCAN single point with electric field gradients (18 atoms, 144 k-points, spin-polarised): 32 s on 16 vCPUs (Intel Xeon).", "r²SCAN single point (18 atoms, 144 k-points, spin-polarised): 22 s on 16 vCPUs (AMD EPYC).", "Together these used 14 vCPU-minutes."]}}